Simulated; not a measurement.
{"subject": "A step of wet etching: the B–O bond of BF₂–OSi(OH)₃, attacked in water by water, helped by H₃PO₄, with 3 further water molecules", "context": "The cluster is a free molecule that stands for one site of borosilicate glass, with no lattice to hold it. The etchant is met in hot phosphoric acid. Clusters and etchants are crossed systematically, so this needn't be a workable etch, and one step's rate isn't a film's etch rate.", "cluster_smiles": "O[Si](O)(O)[O:2][B:1](F)F", "etchant_smiles": "[OH2:3].OP(O)(O)=O", "numbered_atoms": "1 is the centre, 2 leaves it, and 3 or an atom like it attacks. Protons on N, O, S and halogens are free to move, so the names are of the starting forms.", "total_charge": 0, "method": {"search": "A learned potential (OrbMol-v2), with a correction for the solvent that we fitted to DFT, searched at random for the complexes, intermediates and saddles, with protons passing directly or by way of the other molecules. It kept only paths on which the named etchant breaks the named bond, though a water may bind the centre too, and which leave the cluster's other bonds whole. So an attack by another of the molecules, on another bond or on a capping group may be faster. Most of that search ran on a quicker network that we taught to copy the potential, which then refined the lowest. All structures are closed shells, so no path by way of radicals, or of the solid's own electrons and holes, was searched.", "structures_and_vibrations": "B3LYP-D4 in PySCF, in a C-PCM continuum of water with SMD's radii (but at least 2 Å for metals), then converged the lowest candidates, followed each saddle downhill to both its ends by relaxations in short steps, and gave the vibrations, by differences of its forces. Its basis is def2-SVP on H to F, and def2-TZVP on heavier atoms without the main groups' f functions, with diffuse functions on N, chalcogens and halogens. Every structure, vibration and energy here is from DFT or beyond. ", "energies": "Final energies are single points by PySCF, in the def2-TZVPD basis with density fitting, in SMD's continuum of water at 25 °C, with SMD18's radii for Br and I and at least 2 Å for each metal. Elements past Kr have def2's scalar-relativistic core potentials, and there is no other relativity, no spin–orbit coupling and no counterpoise correction. The second continuum is C-PCM, with 1.2 times the van der Waals radii (1.32 Å for H, and at least 2.4 Å for metals) and no surface tensions. The values in a vacuum are on the same structures. There most ions with two or more negative charges don't bind their last electrons, which only the basis holds in. CCSD(T) is a composite estimate of its basis limit in a vacuum, with ωB97M-V's solvation energy added: Hartree–Fock in quadruple zeta, MP2's correlation extrapolated from triple and quadruple zeta (both by PySCF), and Psi4's DLPNO-CCSD(T) less its local MP2 in triple zeta, with its normal cut-offs, but for a tight one on pairs and looser ones on triples. The bases are jun-cc-pV(n+d)Z for H, B to F and Al to Cl, cc-pwCVnZ for the d block, and aug-cc-pwCVnZ less its highest diffuse shell for the heavier p block, with core potentials from Cu on. The d block's outer cores and the heavier p block's d shells are correlated, and other cores are frozen. On 14 small reactions of ours, the local approximation was 0.014 eV (0.6% of their mean size) from canonical CCSD(T) on average, and at most 0.04 eV (3%), and bound every complex a little too weakly.", "charges_and_bond_orders": "Charges, Wiberg's bond orders (both in intrinsic atomic orbitals) and frontier levels are ωB97M-V's in SMD. Atoms are numbered by their lines in that point's own structure, and angles are in degrees.", "free_energies": "A free energy adds to each method's energy the zero-point and thermal terms of a rigid rotor and harmonic oscillator, with Grimme's free-rotor entropy for soft modes, at 1 mol/L. Each state is the lowest arrangement that was found for it, with no symmetry number or entropy of conformers, so values are for one bond. Changes of conformer and of hydrogen bonds, the moves of protons away from an intermediate's centre or within the reactants' and products' complexes, and a metal's uptake of water are all taken to be fast.", "barriers_and_rates": "The barrier is the largest rise in free energy along the path, from the separate reactants, their complex, or any intermediate that is reached before that rise's top. B3LYP-D4, with estimated thermal terms, judges which minima off the path are so reached. But where such a minimum seemed deep enough to raise the barrier, and its way in lay within about 30 kJ/mol of that top, ωB97M-V at 25 °C settles it for all methods. Every method's barrier is along the path that is lowest by ωB97M-V, which needn't be its own lowest. Rates are Eyring's, with no tunnelling or recrossing. The continuum is that of pure water at 25 °C at every temperature, which is a rough stand-in for a hot or concentrated bath, and its own entropy is counted in the energy. Bringing molecules together costs a gas's entropy here, so a barrier from the separate reactants probably grows too fast with temperature, by roughly 15 kJ/mol in 100 K, and these rates give no reliable activation energy."}, "known_errors": "These calculations missed their check against measurements, in every method. On 31 measured rates of molecules in water, ωB97M-V's barriers are 13 kJ/mol (17%) off on average, which is over a hundredfold in rate. It orders 49 of 53 clearly different pairs of molecules' rates rightly, but its differences are about as far off as the measured ones are large. Against 19 etch rates of Si, Ge and their compounds, each taken as one site's barrier, it's 27 kJ/mol (30%) off, and orders only 16 of 21 clear pairs rightly, so it doesn't predict selectivities. Its 22 activation energies are 30 kJ/mol (51%) too low on average. No molecule tested an oxidation, fluoride's attack on Si, or any bond of Si or Ge but Si–O, and nothing tested HfO₂, ZrO₂, a low-k film or any III–V compound but AlN. For four reactions of fluoroborates, ωB97M-V's barriers are 16 kJ/mol (17%) off on average. Water's own path also runs in such a bath, so a barrier above water's doesn't mean that this etchant slows the step. In our own tests, three new searches in place of the one, with an earlier and less thorough way of following them up, moved 102 barriers by 4 kJ/mol (6%) on average, 13 of them by over 10, and by at most 26. Converging and vibrating the structures again in a triple-zeta basis on every atom moved 21 smaller cases' barriers by 1.2 kJ/mol (1.4%) on average, and by at most 4. The forces leave out the grid's response. Adding it, on a finer grid, moved 34 structures' free energies by 0.3 kJ/mol on average (0.4% of a typical barrier), and by at most 3.", "separate_reactants": {"about": "The zero of every level is the cluster alone at 1 mol/L, and the etchant together with its waters at 1 mol/L, each in the continuum.", "cluster": {"centre": "B6", "centre's_charge": 1.18, "centre's_neighbours": [{"atoms": "B6–O5", "group": "O(Si), which leaves", "length_ang": 1.337, "bond_order": 1.03, "charge": -0.87, "hydrogen_bonds_accepted": 0}, {"atoms": "B6–F7", "group": "F", "length_ang": 1.334, "bond_order": 0.87, "charge": -0.44, "hydrogen_bonds_accepted": 0, "angle_from_the_leaving_atom": 121}, {"atoms": "B6–F8", "group": "F", "length_ang": 1.338, "bond_order": 0.86, "charge": -0.44, "hydrogen_bonds_accepted": 0, "angle_from_the_leaving_atom": 123}], "highest_filled_eV": -11.896, "lowest_empty_eV": 0.485}, "etchant_with_its_waters": {"molecules": "H₃PO₄ + 4 H₂O", "highest_filled_eV": -11.133}}, "mechanism": "associative: the centre takes a new group, and the bond breaks afterwards", "lowest_path_found": [{"point": "the reactants' complex", "molecules": "BSiH₃O₄F₂ + H₃PO₄ + 4 H₂O", "free_energy_at_25_C_kJ_per_mol": {"ωB97M-V": 13.9, "PBE0-D3(BJ)": 7.0, "r²SCAN-D4": 3.3, "LC-ωPBE-D3(BJ)": 16.7, "ωB97M-V in C-PCM": 13.9}, "energy_without_thermal_terms_by_ωB97M-V_kJ_per_mol": -58.7, "centre": "B6", "centre's_charge": 1.18, "centre's_neighbours": [{"atoms": "B6–O5", "group": "O(Si), which leaves", "length_ang": 1.336, "bond_order": 1.03, "charge": -0.87, "hydrogen_bonds_accepted": 0}, {"atoms": "B6–F7", "group": "F", "length_ang": 1.338, "bond_order": 0.86, "charge": -0.44, "hydrogen_bonds_accepted": 0, "angle_from_the_leaving_atom": 123}, {"atoms": "B6–F8", "group": "F", "length_ang": 1.334, "bond_order": 0.87, "charge": -0.44, "hydrogen_bonds_accepted": 0, "angle_from_the_leaving_atom": 121}], "imaginary_modes_counted_as_real_per_cm": ["23i"]}, {"point": "held point 1", "what": "No lower saddle was found for this part, in which B6–O16 forms. In its place this is the structure relaxed with B6–O16 held apart, from which DFT falls to the bonded side when it's let go.", "force_left_on_that_bond_eV_per_ang": 0.09, "free_energy_at_25_C_kJ_per_mol": {"ωB97M-V": 12.7, "PBE0-D3(BJ)": 7.9, "r²SCAN-D4": 4.5, "LC-ωPBE-D3(BJ)": 13.5, "ωB97M-V in C-PCM": 9.8}, "energy_without_thermal_terms_by_ωB97M-V_kJ_per_mol": -51.5, "note": "By ωB97M-V, with the thermal terms, it lies under a neighbouring minimum, and so is no barrier from that side.", "centre": "B6", "centre's_charge": 1.15, "centre's_neighbours": [{"atoms": "B6–O5", "group": "O(Si), which leaves", "length_ang": 1.336, "bond_order": 1.03, "charge": -0.86, "hydrogen_bonds_accepted": 0}, {"atoms": "B6–F7", "group": "F", "length_ang": 1.336, "bond_order": 0.86, "charge": -0.44, "hydrogen_bonds_accepted": 0, "angle_from_the_leaving_atom": 120}, {"atoms": "B6–F8", "group": "F", "length_ang": 1.336, "bond_order": 0.86, "charge": -0.44, "hydrogen_bonds_accepted": 0, "angle_from_the_leaving_atom": 123}, {"atoms": "B6–O16", "group": "OH₂", "length_ang": 3.097, "bond_order": 0.04, "charge": -0.76, "hydrogen_bonds_accepted": 1, "angle_from_the_leaving_atom": 99}]}, {"point": "intermediate 1", "what": "an adduct", "molecules": "BSiH₅O₅F₂ + H₃PO₄ + 3 H₂O", "free_energy_at_25_C_kJ_per_mol": {"ωB97M-V": -30.3, "PBE0-D3(BJ)": -34.8, "r²SCAN-D4": -38.3, "LC-ωPBE-D3(BJ)": -32.4, "ωB97M-V in C-PCM": -28.5}, "energy_without_thermal_terms_by_ωB97M-V_kJ_per_mol": -110.8, "centre": "B6", "centre's_charge": 1.03, "centre's_neighbours": [{"atoms": "B6–O5", "group": "O(Si), which leaves", "length_ang": 1.447, "bond_order": 0.77, "charge": -0.9, "hydrogen_bonds_accepted": 1}, {"atoms": "B6–F7", "group": "F", "length_ang": 1.397, "bond_order": 0.75, "charge": -0.5, "hydrogen_bonds_accepted": 0, "angle_from_the_leaving_atom": 110}, {"atoms": "B6–F8", "group": "F", "length_ang": 1.398, "bond_order": 0.75, "charge": -0.49, "hydrogen_bonds_accepted": 0, "angle_from_the_leaving_atom": 113}, {"atoms": "B6–O17", "group": "OH₂", "length_ang": 1.535, "bond_order": 0.61, "charge": -0.62, "hydrogen_bonds_accepted": 0, "angle_from_the_leaving_atom": 109}]}, {"point": "saddle 1", "what": "Between the two ends of its descents, H23 moves from O10 to O5 and H30 moves from O17 to O14.", "unstable_mode_per_cm": "642i", "that_mode_mostly_changes": ["O10–H23", "O5–H23"], "free_energy_at_25_C_kJ_per_mol": {"ωB97M-V": -14.1, "PBE0-D3(BJ)": -23.2, "r²SCAN-D4": -30.0, "LC-ωPBE-D3(BJ)": -19.5, "ωB97M-V in C-PCM": -15.0}, "energy_without_thermal_terms_by_ωB97M-V_kJ_per_mol": -78.0, "note": "By ωB97M-V, with the thermal terms, it lies under a neighbouring minimum, and so is no barrier from that side.", "centre": "B6", "centre's_charge": 1.03, "centre's_neighbours": [{"atoms": "B6–O5", "group": "OH(Si), which leaves", "length_ang": 1.526, "bond_order": 0.62, "charge": -0.82, "hydrogen_bonds_accepted": 0}, {"atoms": "B6–F7", "group": "F", "length_ang": 1.4, "bond_order": 0.74, "charge": -0.5, "hydrogen_bonds_accepted": 0, "angle_from_the_leaving_atom": 107}, {"atoms": "B6–F8", "group": "F", "length_ang": 1.4, "bond_order": 0.75, "charge": -0.5, "hydrogen_bonds_accepted": 0, "angle_from_the_leaving_atom": 108}, {"atoms": "B6–O17", "group": "OH", "length_ang": 1.454, "bond_order": 0.77, "charge": -0.73, "hydrogen_bonds_accepted": 1, "angle_from_the_leaving_atom": 109}], "other_changing_bonds": [{"atoms": "O5–H23", "length_ang": 1.177, "bond_order": 0.42}, {"atoms": "O10–H23", "length_ang": 1.233, "bond_order": 0.39}, {"atoms": "O14–H30", "length_ang": 1.092, "bond_order": 0.55}, {"atoms": "O17–H30", "length_ang": 1.381, "bond_order": 0.27}]}, {"point": "intermediate 2", "what": "an adduct", "molecules": "BSiH₅O₅F₂ + H₃PO₄ + 3 H₂O", "free_energy_at_25_C_kJ_per_mol": {"ωB97M-V": -5.8, "PBE0-D3(BJ)": -11.6, "r²SCAN-D4": -15.7, "LC-ωPBE-D3(BJ)": -8.4, "ωB97M-V in C-PCM": -6.3}, "energy_without_thermal_terms_by_ωB97M-V_kJ_per_mol": -81.3, "centre": "B6", "centre's_charge": 1.04, "centre's_neighbours": [{"atoms": "B6–O5", "group": "OH(Si), which leaves", "length_ang": 1.568, "bond_order": 0.57, "charge": -0.78, "hydrogen_bonds_accepted": 0}, {"atoms": "B6–F7", "group": "F", "length_ang": 1.395, "bond_order": 0.75, "charge": -0.5, "hydrogen_bonds_accepted": 0, "angle_from_the_leaving_atom": 106}, {"atoms": "B6–F8", "group": "F", "length_ang": 1.395, "bond_order": 0.75, "charge": -0.49, "hydrogen_bonds_accepted": 0, "angle_from_the_leaving_atom": 106}, {"atoms": "B6–O17", "group": "OH", "length_ang": 1.434, "bond_order": 0.81, "charge": -0.75, "hydrogen_bonds_accepted": 1, "angle_from_the_leaving_atom": 109}]}, {"point": "saddle 2", "what": "Between the two ends of its descents, B6–O5 breaks.", "unstable_mode_per_cm": "73i", "that_mode_mostly_changes": ["O5–B6"], "free_energy_at_25_C_kJ_per_mol": {"ωB97M-V": 14.1, "PBE0-D3(BJ)": 13.0, "r²SCAN-D4": 7.0, "LC-ωPBE-D3(BJ)": 18.2, "ωB97M-V in C-PCM": 13.3}, "energy_without_thermal_terms_by_ωB97M-V_kJ_per_mol": -59.5, "centre": "B6", "centre's_charge": 1.1, "centre's_neighbours": [{"atoms": "B6–O5", "group": "OH(Si), which leaves", "length_ang": 2.193, "bond_order": 0.19, "charge": -0.86, "hydrogen_bonds_accepted": 0}, {"atoms": "B6–F7", "group": "F", "length_ang": 1.349, "bond_order": 0.83, "charge": -0.45, "hydrogen_bonds_accepted": 0, "angle_from_the_leaving_atom": 94}, {"atoms": "B6–F8", "group": "F", "length_ang": 1.346, "bond_order": 0.84, "charge": -0.45, "hydrogen_bonds_accepted": 0, "angle_from_the_leaving_atom": 93}, {"atoms": "B6–O16", "group": "OH", "length_ang": 1.359, "bond_order": 0.99, "charge": -0.73, "hydrogen_bonds_accepted": 1, "angle_from_the_leaving_atom": 102}]}, {"point": "the products' complex", "molecules": "SiH₄O₄ + BH₃O₂F₂ + H₃PO₄ + 2 H₂O", "free_energy_at_25_C_kJ_per_mol": {"ωB97M-V": -20.8, "PBE0-D3(BJ)": -27.0, "r²SCAN-D4": -30.6, "LC-ωPBE-D3(BJ)": -24.0, "ωB97M-V in C-PCM": -15.1}, "energy_without_thermal_terms_by_ωB97M-V_kJ_per_mol": -100.8, "centre": "B6", "centre's_charge": 1.06, "centre's_neighbours": [{"atoms": "B6–O5", "group": "OH(Si), which leaves", "length_ang": 5.01, "bond_order": 0, "charge": -0.92, "hydrogen_bonds_accepted": 0}, {"atoms": "B6–F7", "group": "F", "length_ang": 1.397, "bond_order": 0.75, "charge": -0.51, "hydrogen_bonds_accepted": 0}, {"atoms": "B6–F8", "group": "F", "length_ang": 1.401, "bond_order": 0.75, "charge": -0.51, "hydrogen_bonds_accepted": 0}, {"atoms": "B6–O9", "group": "OH₂", "length_ang": 1.537, "bond_order": 0.6, "charge": -0.62, "hydrogen_bonds_accepted": 0}, {"atoms": "B6–O16", "group": "OH", "length_ang": 1.443, "bond_order": 0.79, "charge": -0.74, "hydrogen_bonds_accepted": 1}]}], "barrier": {"at_25_C_kJ_per_mol": {"ωB97M-V": 44.4, "PBE0-D3(BJ)": 47.8, "r²SCAN-D4": 45.3, "LC-ωPBE-D3(BJ)": 50.6, "ωB97M-V in C-PCM": 41.8}, "range_over_the_methods_kJ_per_mol": 8.8, "that_range_as_percent_of_ωB97M-V's_barrier": 20, "by_ωB97M-V_it_runs": "from intermediate 1 to saddle 2", "its_parts_by_ωB97M-V_kJ_per_mol": {"energy_in_a_vacuum": 4.4, "the_continuum": 46.8, "zero_point_energy": -3.6, "thermal_enthalpy": 1.5, "minus_T_times_entropy": -4.8}, "the_same_rise_by_the_structures'_B3LYP-D4_kJ_per_mol": 47.6}, "rates": [{"celsius": 25, "barrier_by_ωB97M-V_kJ_per_mol": 44.4, "log10_of_the_rate_per_second_with_1_mol_per_L_of_etchant": {"ωB97M-V": 5.0, "PBE0-D3(BJ)": 4.4, "r²SCAN-D4": 4.9, "LC-ωPBE-D3(BJ)": 3.9, "ωB97M-V in C-PCM": 5.5}, "log10_of_the_dilute_rate_constant_from_the_separate_reactants_by_ωB97M-V_L_per_mol_s": "so high that the reactants' meeting would limit it"}, {"celsius": 80, "barrier_by_ωB97M-V_kJ_per_mol": 43.7, "log10_of_the_rate_per_second_with_1_mol_per_L_of_etchant": {"ωB97M-V": 6.4, "PBE0-D3(BJ)": 5.9, "r²SCAN-D4": 6.3, "LC-ωPBE-D3(BJ)": 5.5, "ωB97M-V in C-PCM": 6.8}}, {"celsius": 160, "barrier_by_ωB97M-V_kJ_per_mol": 43.7, "log10_of_the_rate_per_second_with_1_mol_per_L_of_etchant": {"ωB97M-V": 7.7, "PBE0-D3(BJ)": 7.4, "r²SCAN-D4": 7.7, "LC-ωPBE-D3(BJ)": 7.0, "ωB97M-V in C-PCM": 7.8}}], "other_minima": [{"point": "intermediate 3", "what": "an adduct", "molecules": "BSiH₄O₅F₂⁻ + H₃PO₄ + H₃O⁺ + 2 H₂O", "free_energy_at_25_C_kJ_per_mol": {"ωB97M-V": -24.3, "PBE0-D3(BJ)": -31.3, "r²SCAN-D4": -35.1, "LC-ωPBE-D3(BJ)": -30.5, "ωB97M-V in C-PCM": -20.3}, "energy_without_thermal_terms_by_ωB97M-V_kJ_per_mol": -100.5, "centre": "B6", "centre's_charge": 1.01, "centre's_neighbours": [{"atoms": "B6–O5", "group": "O(Si), which leaves", "length_ang": 1.465, "bond_order": 0.74, "charge": -0.89, "hydrogen_bonds_accepted": 1}, {"atoms": "B6–F7", "group": "F", "length_ang": 1.425, "bond_order": 0.71, "charge": -0.51, "hydrogen_bonds_accepted": 0, "angle_from_the_leaving_atom": 109}, {"atoms": "B6–F8", "group": "F", "length_ang": 1.416, "bond_order": 0.73, "charge": -0.52, "hydrogen_bonds_accepted": 0, "angle_from_the_leaving_atom": 110}, {"atoms": "B6–O9", "group": "OH", "length_ang": 1.469, "bond_order": 0.75, "charge": -0.71, "hydrogen_bonds_accepted": 2, "angle_from_the_leaving_atom": 109}]}, {"point": "intermediate 4", "what": "an adduct", "molecules": "BSiH₆PO₈F₂ + 4 H₂O", "free_energy_at_25_C_kJ_per_mol": {"ωB97M-V": -42.1, "PBE0-D3(BJ)": -43.6, "r²SCAN-D4": -47.5, "LC-ωPBE-D3(BJ)": -45.3, "ωB97M-V in C-PCM": -38.8}, "energy_without_thermal_terms_by_ωB97M-V_kJ_per_mol": -111.1, "centre": "B6", "centre's_charge": 1.0, "centre's_neighbours": [{"atoms": "B6–O5", "group": "O(Si), which leaves", "length_ang": 1.417, "bond_order": 0.83, "charge": -0.92, "hydrogen_bonds_accepted": 0}, {"atoms": "B6–F7", "group": "F", "length_ang": 1.408, "bond_order": 0.73, "charge": -0.51, "hydrogen_bonds_accepted": 0, "angle_from_the_leaving_atom": 111}, {"atoms": "B6–F8", "group": "F", "length_ang": 1.43, "bond_order": 0.69, "charge": -0.5, "hydrogen_bonds_accepted": 1, "angle_from_the_leaving_atom": 113}, {"atoms": "B6–O10", "group": "O(P)", "length_ang": 1.509, "bond_order": 0.67, "charge": -0.86, "hydrogen_bonds_accepted": 0, "angle_from_the_leaving_atom": 112}]}], "ways_into_side_wells": [{"from": "the reactants' complex", "to": "intermediate 4", "point": "saddle 3", "what": "Between the two ends of its descents, B6–O12 forms and H25 moves from O12 to O16.", "unstable_mode_per_cm": "181i", "that_mode_mostly_changes": ["B6–O12"], "free_energy_at_25_C_kJ_per_mol": {"ωB97M-V": 14.9, "PBE0-D3(BJ)": 14.8, "r²SCAN-D4": 7.2, "LC-ωPBE-D3(BJ)": 16.6, "ωB97M-V in C-PCM": 17.2}, "energy_without_thermal_terms_by_ωB97M-V_kJ_per_mol": -50.0, "centre": "B6", "centre's_charge": 1.07, "centre's_neighbours": [{"atoms": "B6–O5", "group": "O(Si), which leaves", "length_ang": 1.361, "bond_order": 0.95, "charge": -0.89, "hydrogen_bonds_accepted": 0}, {"atoms": "B6–F7", "group": "F", "length_ang": 1.356, "bond_order": 0.82, "charge": -0.46, "hydrogen_bonds_accepted": 0, "angle_from_the_leaving_atom": 118}, {"atoms": "B6–F8", "group": "F", "length_ang": 1.358, "bond_order": 0.81, "charge": -0.46, "hydrogen_bonds_accepted": 0, "angle_from_the_leaving_atom": 121}, {"atoms": "B6–O12", "group": "OH(P)", "length_ang": 2.003, "bond_order": 0.27, "charge": -0.8, "hydrogen_bonds_accepted": 0, "angle_from_the_leaving_atom": 103}], "other_changing_bonds": [{"atoms": "O12–H25", "length_ang": 1.061, "bond_order": 0.58}, {"atoms": "O16–H25", "length_ang": 1.436, "bond_order": 0.24}]}, {"from": "the reactants' complex", "to": "intermediate 3", "point": "held point 2", "what": "No lower saddle was found for this part, in which B6–O17 forms and H31 moves from O17 to O15. In its place this is the structure relaxed with B6–O17 held apart, from which DFT falls to the bonded side when it's let go.", "force_left_on_that_bond_eV_per_ang": 0.06, "free_energy_at_25_C_kJ_per_mol": {"ωB97M-V": 31.6, "PBE0-D3(BJ)": 24.0, "r²SCAN-D4": 19.6, "LC-ωPBE-D3(BJ)": 31.5, "ωB97M-V in C-PCM": 37.0}, "energy_without_thermal_terms_by_ωB97M-V_kJ_per_mol": -36.5, "centre": "B6", "centre's_charge": 1.14, "centre's_neighbours": [{"atoms": "B6–O5", "group": "O(Si), which leaves", "length_ang": 1.34, "bond_order": 1.02, "charge": -0.87, "hydrogen_bonds_accepted": 1}, {"atoms": "B6–F7", "group": "F", "length_ang": 1.336, "bond_order": 0.87, "charge": -0.43, "hydrogen_bonds_accepted": 0, "angle_from_the_leaving_atom": 123}, {"atoms": "B6–F8", "group": "F", "length_ang": 1.332, "bond_order": 0.87, "charge": -0.43, "hydrogen_bonds_accepted": 0, "angle_from_the_leaving_atom": 120}, {"atoms": "B6–O17", "group": "OH₂", "length_ang": 3.098, "bond_order": 0.04, "charge": -0.74, "hydrogen_bonds_accepted": 1, "angle_from_the_leaving_atom": 99}]}], "net_reaction": {"about": "That bond's reaction with the neutral reagent, between separate molecules in the continuum with no explicit water, each at 1 mol/L but for water, which is pure. Against eight measured equilibria, ωB97M-V's net reactions are 28 kJ/mol (109%) too favourable for the four in which HF replaces a borate's OH, and 6 (47%) off on average for the rest.", "smiles": "O + O[Si](O)(O)OB(F)F >> OB(F)F + O[Si](O)(O)O", "free_energy_at_25_C_kJ_per_mol": {"ωB97M-V": -15.4, "PBE0-D3(BJ)": -16.2, "r²SCAN-D4": -16.0, "LC-ωPBE-D3(BJ)": -15.6, "CCSD(T)": -14.7, "ωB97M-V in C-PCM": -13.6}, "energy_without_thermal_terms_by_ωB97M-V_kJ_per_mol": -1.5}, "other_saddles_or_held_points": {"about": "These are the structures' own B3LYP-D4 energies, with no thermal terms, above the reactants' complex. None is on the paths above.", "list": [{"between": ["intermediate 3", "intermediate 1"], "is_a_saddle": true, "energy_kJ_per_mol": -38.2, "changing_bonds_ang": ["O–H 1.19", "O–H 1.23"]}, {"between": ["intermediate 3", "intermediate 2"], "is_a_saddle": true, "energy_kJ_per_mol": -11.6, "changing_bonds_ang": ["O–H 1.14", "O–H 1.28", "O–H 1.06", "O–H 1.43"]}, {"between": ["the products' complex", "intermediate 1"], "is_a_saddle": false, "energy_kJ_per_mol": 12.4, "changing_bonds_ang": ["O–B 3.10"]}, {"between": ["the products' complex", "intermediate 3"], "is_a_saddle": false, "energy_kJ_per_mol": 16.3, "changing_bonds_ang": ["O–B 3.10"]}]}, "starts_in_the_search": 10099, "doubts": ["Some of these results are doubtful; see the notes after them."], "series": ["B–OSi(OH)₃, with OH or F on the centre, in which what changes is the number of F groups on the centre", "BF₂–OSi(OH)₃ with each etchant"], "structures_ang": {"the separate cluster": ["O -1.781 0.660 1.053", "Si -0.411 -0.077 0.591", "O 0.725 0.113 1.736", "O -0.546 -1.670 0.285", "O -0.028 0.740 -0.793", "B 0.957 0.749 -1.697", "F 0.916 1.581 -2.739", "F 2.023 -0.056 -1.617", "H -2.229 0.372 1.863", "H 1.533 -0.423 1.716", "H -1.158 -1.988 -0.396"], "the reactants' complex": ["O 1.240 1.226 0.027", "Si 0.149 1.686 1.149", "O -0.719 0.434 1.726", "O -0.865 2.844 0.639", "O 1.021 2.391 2.365", "B 2.022 2.023 3.169", "F 2.576 0.806 3.125", "F 2.520 2.874 4.068", "O 0.200 -2.076 1.525", "O -0.950 -1.873 -1.112", "P 0.032 -1.285 -2.179", "O 1.396 -2.002 -1.951", "O -0.444 -1.755 -3.612", "O 0.100 0.206 -2.178", "O -2.716 -0.358 -0.125", "O -2.025 1.853 -1.623", "O 2.510 -1.304 0.244", "H -2.416 2.369 -2.345", "H -0.331 -0.482 1.752", "H -1.372 2.632 -0.186", "H -0.249 -2.303 0.686", "H -0.047 -2.763 2.163", "H -1.710 -1.247 -0.759", "H 1.886 -1.745 -1.074", "H -0.586 -2.712 -3.722", "H -2.728 0.440 -0.702", "H -2.212 -0.061 0.664", "H -1.295 1.320 -2.017", "H 2.290 -0.348 0.249", "H 1.852 -1.684 0.869", "H 0.873 0.895 -0.837"], "held point 1": ["O -1.979 -3.226 -0.116", "Si -1.246 -1.808 0.172", "O 0.334 -1.945 -0.216", "O -2.003 -0.619 -0.639", "O -1.288 -1.459 1.780", "B -0.543 -1.140 2.842", "F -1.109 -0.992 4.042", "F 0.783 -0.984 2.787", "O 1.621 3.372 2.235", "O 1.775 0.328 -0.093", "P 0.914 1.539 -0.637", "O 1.730 2.804 -0.254", "O -0.486 1.495 -0.102", "O 0.975 1.538 -2.198", "O -0.516 -0.262 -3.269", "O -0.655 1.946 2.597", "O 0.937 -2.585 -2.736", "H -2.946 -3.295 -0.079", "H 0.575 -2.252 -1.135", "H -1.583 0.272 -0.492", "H 0.768 2.932 2.495", "H 1.487 4.319 2.394", "H 0.618 -3.439 -3.072", "H 1.710 3.063 0.747", "H 1.300 -0.549 -0.092", "H 0.385 0.826 -2.651", "H -0.006 -1.102 -3.198", "H -0.720 1.759 1.631", "H -1.478 2.400 2.830", "H 1.885 -2.564 -2.944", "H -1.242 -0.371 -2.626"], "intermediate 1": ["O 1.846 -1.815 0.609", "Si 2.228 -0.725 -0.540", "O 1.691 -1.117 -2.025", "O 3.857 -0.699 -0.681", "O 1.627 0.727 -0.054", "B 1.326 1.951 -0.765", "F 1.558 3.060 0.054", "F 2.012 2.064 -1.977", "O -0.796 -2.447 0.955", "O 0.491 0.905 2.303", "P -1.067 0.744 2.232", "O -1.639 1.603 3.422", "O -1.463 -0.681 2.723", "O -1.608 1.103 0.884", "O -2.245 -0.999 -0.814", "O -0.685 0.025 -2.734", "O -0.168 1.979 -1.115", "H 0.897 -2.061 0.739", "H 0.840 -0.741 -2.356", "H 4.394 -0.630 0.122", "H -1.033 -3.378 1.087", "H -1.356 -2.109 0.209", "H 0.972 0.807 1.420", "H -1.543 2.567 3.326", "H -1.209 -1.440 2.090", "H -2.183 -0.222 -0.210", "H -3.191 -1.185 -0.917", "H -1.377 -0.431 -2.186", "H -1.038 0.121 -3.632", "H -0.743 1.712 -0.325", "H -0.396 1.309 -1.845"], "saddle 1": ["O 1.838 -1.824 0.601", "Si 2.237 -0.721 -0.521", "O 1.687 -1.019 -2.010", "O 3.859 -0.668 -0.656", "O 1.637 0.740 0.041", "B 1.273 2.011 -0.723", "F 1.593 3.091 0.107", "F 2.031 2.039 -1.899", "O -0.803 -2.425 0.959", "O 0.529 0.838 2.177", "P -0.984 0.766 2.201", "O -1.585 1.678 3.332", "O -1.537 -0.616 2.642", "O -1.586 1.149 0.827", "O -2.306 -1.078 -0.849", "O -0.681 -0.009 -2.733", "O -0.157 2.020 -0.992", "H 0.886 -2.064 0.731", "H 0.809 -0.671 -2.321", "H 4.402 -0.636 0.145", "H -1.028 -3.354 1.126", "H -1.367 -2.124 0.200", "H 1.127 0.758 1.102", "H -1.363 2.625 3.270", "H -1.258 -1.399 2.046", "H -2.329 -0.292 -0.267", "H -3.231 -1.329 -0.997", "H -1.380 -0.467 -2.203", "H -0.986 0.009 -3.653", "H -0.945 1.568 0.048", "H -0.384 1.406 -1.732"], "intermediate 2": ["O 1.827 -1.762 0.681", "Si 2.293 -0.715 -0.460", "O 1.779 -1.004 -1.957", "O 3.916 -0.681 -0.542", "O 1.708 0.794 0.051", "B 1.330 2.077 -0.769", "F 1.645 3.155 0.057", "F 2.133 2.051 -1.910", "O -0.793 -2.389 0.991", "O 0.483 0.945 2.222", "P -1.006 0.834 2.184", "O -1.607 1.868 3.210", "O -1.582 -0.543 2.637", "O -1.596 1.117 0.762", "O -2.254 -1.100 -0.889", "O -0.575 -0.050 -2.737", "O -0.076 2.057 -1.054", "H 0.870 -2.005 0.785", "H 0.896 -0.680 -2.287", "H 4.437 -0.658 0.274", "H -1.000 -3.320 1.169", "H -1.343 -2.116 0.212", "H 1.240 0.827 0.989", "H -2.578 1.879 3.288", "H -1.295 -1.332 2.061", "H -2.284 -0.311 -0.309", "H -3.177 -1.343 -1.060", "H -1.285 -0.500 -2.214", "H -0.848 -0.071 -3.666", "H -0.971 1.561 0.056", "H -0.289 1.417 -1.774"], "saddle 2": ["O 1.066 1.325 -0.878", "Si -0.282 2.066 -0.296", "O 0.027 2.556 1.219", "O -0.605 3.337 -1.259", "O -1.552 1.011 -0.355", "B -2.191 -0.072 -2.151", "F -2.315 1.043 -2.900", "F -3.310 -0.543 -1.569", "O 1.643 -1.777 3.786", "O 1.566 -1.038 0.238", "P 0.287 -1.856 0.657", "O -0.785 -0.974 1.220", "O 0.816 -2.946 1.633", "O -0.207 -2.695 -0.573", "O 1.007 0.288 -3.371", "O -1.153 -0.929 -2.334", "O 0.214 0.613 3.176", "H 1.080 1.036 -1.828", "H 0.133 1.906 1.958", "H -1.432 3.828 -1.144", "H 2.605 -1.652 3.796", "H 1.263 -0.873 3.692", "H 1.410 -0.134 -0.169", "H -1.434 0.248 0.275", "H 1.181 -2.549 2.507", "H 0.872 0.872 -4.136", "H 1.774 -0.263 -3.594", "H -0.372 -0.536 -2.805", "H -0.625 -2.117 -1.278", "H -0.392 0.825 3.903", "H -0.286 0.002 2.581"], "the products' complex": ["O -0.719 -3.574 1.653", "Si -0.574 -2.293 0.653", "O 0.986 -2.026 0.208", "O -1.220 -1.000 1.409", "O -1.425 -2.611 -0.705", "B -1.806 2.313 0.135", "F -1.984 3.231 -0.903", "F -2.522 2.683 1.281", "O -0.324 2.395 0.533", "O -0.772 -0.066 -2.125", "P 0.743 0.276 -2.243", "O 1.506 -1.097 -2.221", "O 1.029 0.849 -3.683", "O 1.223 1.260 -1.229", "O 2.395 0.080 1.033", "O -2.147 0.990 -0.326", "O 0.332 0.880 2.545", "H -0.353 -4.430 1.383", "H 1.549 -1.339 0.660", "H -0.663 -0.390 1.957", "H -0.110 1.894 1.388", "H 0.285 2.003 -0.175", "H -1.362 -1.946 -1.415", "H 1.362 -1.596 -1.361", "H 0.728 0.301 -4.431", "H 2.185 0.589 0.217", "H 3.360 0.074 1.120", "H -1.994 0.305 0.363", "H -1.355 0.456 -1.416", "H 0.414 1.168 3.467", "H 1.232 0.621 2.227"], "intermediate 3": ["O 0.062 -2.300 -0.676", "Si -1.423 -1.575 -0.829", "O -1.647 -1.017 -2.331", "O -2.638 -2.635 -0.577", "O -1.397 -0.350 0.246", "B -1.589 -0.380 1.698", "F -1.641 -1.733 2.142", "F -2.816 0.242 2.038", "O -0.474 0.328 2.341", "O 0.770 3.858 -0.768", "P 0.541 2.357 -0.362", "O 0.734 2.277 1.184", "O -0.965 2.055 -0.677", "O 1.496 1.507 -1.135", "O 0.426 0.270 -3.393", "O 2.021 -0.815 2.267", "O 2.184 -0.831 -0.246", "H 0.240 -3.106 -1.188", "H -0.883 -0.545 -2.769", "H -2.764 -2.962 0.327", "H 1.114 -0.436 2.385", "H -0.680 0.555 3.261", "H 0.215 4.515 -0.310", "H 0.232 1.517 1.659", "H -1.246 1.139 -0.354", "H 0.863 0.724 -2.637", "H 1.095 -0.336 -3.746", "H 2.192 -0.792 0.798", "H 2.623 -0.198 2.713", "H 1.404 -1.429 -0.475", "H 1.949 0.096 -0.588"], "intermediate 4": ["O -2.385 1.080 -2.058", "Si -1.332 1.992 -1.206", "O -1.802 2.174 0.348", "O -1.410 3.488 -1.885", "O 0.136 1.331 -1.346", "B 1.337 1.116 -0.625", "F 2.469 1.411 -1.408", "F 1.414 1.889 0.575", "O 1.254 0.381 2.905", "O 1.471 -0.322 -0.187", "P 0.631 -1.578 -0.439", "O 1.328 -2.740 0.298", "O 0.586 -2.016 -1.920", "O -0.839 -1.380 0.008", "O -1.255 -1.047 -3.438", "O 2.217 -2.160 2.578", "O -1.280 0.062 2.049", "H -2.019 0.317 -2.559", "H -1.654 1.438 0.986", "H -0.953 4.213 -1.434", "H 1.902 -1.238 2.764", "H 1.478 0.882 3.705", "H 1.485 0.959 2.149", "H -0.414 0.178 2.522", "H -0.143 -1.624 -2.520", "H -0.889 -0.735 -4.283", "H -1.908 -1.727 -3.676", "H 1.699 -2.524 1.257", "H 1.822 -2.715 3.269", "H -1.921 -0.266 2.700", "H -1.024 -0.842 0.870"], "saddle 3": ["O 0.953 0.746 -2.830", "Si 1.750 1.585 -1.687", "O 3.183 1.967 -2.360", "O 0.949 2.916 -1.178", "O 1.957 0.684 -0.329", "B 2.164 -0.611 0.032", "F 2.466 -0.865 1.329", "F 2.666 -1.506 -0.858", "O -1.662 2.808 -1.614", "O -2.202 -1.651 0.176", "P -1.073 -0.588 -0.001", "O 0.310 -1.368 0.069", "O -1.172 0.328 1.256", "O -1.196 0.115 -1.305", "O -2.200 -3.048 2.397", "O 0.360 -3.447 1.452", "O 0.184 2.482 1.488", "H 0.110 0.368 -2.486", "H 3.784 2.576 -1.905", "H -0.020 2.990 -1.422", "H -1.968 2.978 -2.518", "H -1.677 1.828 -1.514", "H -2.243 -2.158 1.048", "H 0.405 -4.240 0.893", "H 0.332 -2.261 0.643", "H -2.291 -2.539 3.219", "H -2.860 -3.757 2.453", "H -0.400 3.207 1.760", "H -0.528 -3.471 1.879", "H 0.525 2.742 0.602", "H -0.608 1.190 1.311"], "held point 2": ["O 1.194 1.821 -1.093", "Si 1.942 0.401 -1.428", "O 3.376 0.603 -2.168", "O 1.119 -0.604 -2.373", "O 2.137 -0.294 0.065", "B 2.742 0.010 1.222", "F 3.258 1.218 1.470", "F 2.886 -0.914 2.171", "O 0.199 -2.625 0.419", "O -3.778 -1.098 -1.557", "P -2.346 -0.477 -1.202", "O -2.152 0.779 -2.175", "O -1.247 -1.434 -1.568", "O -2.458 -0.017 0.227", "O -0.762 2.122 0.910", "O -1.181 -1.257 2.081", "O 0.245 0.685 2.927", "H 0.974 2.420 -1.823", "H 4.001 1.266 -1.839", "H 0.206 -0.909 -2.100", "H 1.050 -2.162 0.335", "H -0.568 -1.858 1.510", "H -3.833 -1.500 -2.441", "H -2.755 1.523 -2.006", "H -0.328 -2.295 -0.352", "H -0.075 2.067 0.213", "H -1.419 1.439 0.649", "H -0.592 -0.521 2.502", "H -1.756 -0.776 1.382", "H 0.003 1.048 3.793", "H -0.083 1.340 2.248"]}, "notes_on_the_results": {"doubts": ["By ωB97M-V, the way into intermediate 4 is within 4 kJ/mol of the highest top still to be crossed, so it's uncertain whether that minimum is reached. With it the barrier is 56 kJ/mol."]}, "run_times": ["search by a learned potential (OrbMol-v2) plus a model of solvation (31 atoms): 664 s on 32 vCPUs (AMD EPYC).", "convergence of saddles, with the descents to their ends, by B3LYP-D4 in C-PCM water, in PySCF, 9 runs (31 atoms): 477 to 1,344 s each on 16 vCPUs (AMD EPYC, Intel Xeon).", "relaxation of the lowest candidates by B3LYP-D4 in C-PCM water, in PySCF, 8 runs (31 atoms): 157 to 827 s each on 16 vCPUs (AMD EPYC, Intel Xeon).", "vibrations by B3LYP-D4 in C-PCM water, in PySCF, 13 runs (31 atoms): 802 to 1,783 s each on 32 vCPUs (AMD EPYC, Intel Xeon).", "def2-TZVPD single points in PySCF, in four functionals in SMD water, and in ωB97M-V also in C-PCM and a vacuum, 15 runs (31 atoms): 950 to 1,698 s each on 8 vCPUs (AMD EPYC, Intel Xeon).", "search by a learned potential (OrbMol-v2) plus a model of solvation, 5 runs (11 to 31 atoms): 91 to 1,411 s each on 16 vCPUs (AMD EPYC, Intel Xeon).", "relaxation of the lowest candidates by B3LYP-D4 in C-PCM water, in PySCF, 4 runs (3 to 11 atoms): 17 to 232 s each on 4 vCPUs (AMD EPYC).", "vibrations by B3LYP-D4 in C-PCM water, in PySCF, 4 runs (3 to 11 atoms): 7 to 215 s each on 4 vCPUs (AMD EPYC).", "relaxation of the lowest candidates by B3LYP-D4 in C-PCM water, in PySCF, 2 runs (20 atoms): 146 to 182 s each on 8 vCPUs (AMD EPYC).", "vibrations by B3LYP-D4 in C-PCM water, in PySCF, 2 runs (20 atoms): 343 to 352 s each on 16 vCPUs (AMD EPYC, Intel Xeon).", "def2-TZVPD single points in PySCF, in four functionals in SMD water, and in ωB97M-V also in C-PCM and a vacuum, 6 runs (3 to 20 atoms): 18 to 464 s each on 4 vCPUs (AMD EPYC, Intel Xeon).", "search by a learned potential (OrbMol-v2) plus a model of solvation, 3 runs (3 to 9 atoms): 10 to 208 s each on 4 vCPUs (AMD EPYC)."]}